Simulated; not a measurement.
{"formula": "La3MgZn", "space_group": "Cmcm", "property": "electric field gradients and quadrupole couplings", "method": {"name": "r²SCAN", "program": "dft", "known_error": "These runs use the DFT code's usual PAW data, as the ground state did."}, "notes": ["The gradients are for atoms at rest. Vzz is the tensor's principal value of largest size. A coupling is the size of eQVzz/h, for the isotope's tabulated quadrupole moment Q (Stone, IAEA, INDC(NDS)-0833, 2021). A site's number counts its element's sites in the structure's order.", "The gradients are those of the magnetic state, whose order, uneven filling of the orbitals or slight distortion can give a site a gradient or an asymmetry that the structure's symmetry forbids. Where it makes a site's atoms differ, the largest is given. An NQR line leaves out the hyperfine field of that order, which would split it."], "caution": "Some of these results are doubtful; see the notes after them.", "values": {"sites": {"La1": {"Vzz_1e21_V_per_m2": -2.94, "asymmetry": 0.69, "Vzz_axis": "along a", "isotope": "139La", "quadrupole_coupling_size_MHz": 14.6, "highest_NQR_line_MHz": 2.98}, "La2": {"Vzz_1e21_V_per_m2": 6.21, "asymmetry": 0.02, "Vzz_axis": "along b (towards a neighbouring La)", "isotope": "139La", "quadrupole_coupling_size_MHz": 30.9, "highest_NQR_line_MHz": 6.63}, "La3": {"Vzz_1e21_V_per_m2": 4.39, "asymmetry": 0.79, "Vzz_axis": "along b", "isotope": "139La", "quadrupole_coupling_size_MHz": 21.8, "highest_NQR_line_MHz": 4.37}, "Mg": {"Vzz_1e21_V_per_m2": -0.09, "asymmetry": 0.38, "isotope": "25Mg", "quadrupole_coupling_size_MHz": 0.42, "highest_NQR_line_MHz": 0.123}, "Zn": {"Vzz_1e21_V_per_m2": 0.1, "asymmetry": 0.2, "isotope": "67Zn", "quadrupole_coupling_size_MHz": 0.285, "highest_NQR_line_MHz": 0.085}}}, "structure": {"cell": {"a": 5.527, "b": 20.125, "c": 5.525}, "sites": [["La", "4c", 0, 0.0644, 0.25], ["La", "4c", 0, 0.2498, 0.25], ["La", "4c", 0, 0.4343, 0.25], ["Mg", "4c", 0, 0.8442, 0.25], ["Zn", "4c", 0, 0.6569, 0.25]], "relaxed_in": "r²SCAN", "starting_structure": "a calculated one from the Alexandria database"}, "ground_state": {"method": "r²SCAN", "program": "dft", "energy_above_hull_meV_per_atom": 44, "magnetic_order": "antiferromagnetic", "kind_of_order_is_decided_in_this_method": false}, "notes_on_the_results": {"notes": ["At Mg and Zn, a coarser mesh of k-points may change the gradient by up to a quarter, or by 0.04 × 10²¹ V/m² where it is small.", "The remaining notes are on the crystal's structure and ground state.", "The magnetic order is undecided, since the lowest states are too close to rank with confidence. DFT often gives a metal weak moments that the real one lacks, so this one's may not be real."]}, "run_times": {"this_property": ["r²SCAN single point with electric field gradients (20 atoms, 324 k-points, spin-polarised): 2.2 min on 16 vCPUs (Intel Xeon).", "r²SCAN single point with electric field gradients on a coarser k-mesh as a check (20 atoms, 160 k-points, spin-polarised): 80 s on 16 vCPUs (Intel Xeon).", "Together these used 56 vCPU-minutes."]}}